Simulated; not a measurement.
{"title": "Si₂H₅* → SiH(SiH₃)* + H*, at the two atoms of one dimer (Ge–Si₂H₅ and Ge–H) on Si(001)-2×1, with its top layer of Ge", "sort": "decomposition of an adsorbed fragment", "process": "epitaxy on Si from the vapour, or its doping, pretreatment or contamination", "equation": "Si₂H₅* → SiH(SiH₃)* + H*", "surface": "Si(001)-2×1, with its top layer of Ge: rows of dimers, eight to a cell. It is clean but for the reacting site. The site is the two atoms of one dimer (Ge and Ge), of which the first bears Si₂H₅ and the second H. In the equation, * marks a group on the surface.", "series": [{"series": "decomposition of an adsorbed fragment, as the reaction changes (crystal: Si; face: (001)-2×1; cover of the other sites: none; site: the two atoms of one dimer; other atom's group: H; top layers: with its top layer of Ge)", "what_changes": "the reaction", "here": "Si₂H₅* → SiH(SiH₃)* + H*, at the two atoms of one dimer (Ge–Si₂H₅ and Ge–H)"}, {"series": "decomposition of an adsorbed fragment, as the top layers change (reaction: Si₂H₅* → SiH(SiH₃)* + H*; crystal: Si; face: (001)-2×1; cover of the other sites: none; site: the two atoms of one dimer; other atom's group: H)", "what_changes": "the top layers", "here": "with its top layer of Ge, at the two atoms of one dimer (Ge–Si₂H₅ and Ge–H)"}], "method": {"slab": "The slab has 7 atomic layers, and was built at the bulk's r²SCAN+rVV10 lattice constants. Its lowest two layers are held, as is the underside's ending of H. The top's reconstruction and cover were chosen, and weren't tested against others. For this record DFT relaxed all but the 64 held atoms of the slab's 152 (Ge₁₆Si₉₈H₃₈), in a periodic cell of 15.37 by 15.37 Å at 90° (2.36 nm²) that is 27.5 Å high.", "dft": "Plane-wave PAW DFT in our DFT code, with a cutoff of 510 eV (around which the plane waves fade out), the single k-point (0.25, 0.25), Gaussian smearing of 0.02 eV and a dipole correction. Structures were converged on r²SCAN+rVV10's own forces, to 0.03 eV/Å unless a doubt says otherwise, by our optimiser, in which a learned potential only chooses the next point. Each energy is then a single point with a search for lower electronic states, magnetic ones included. The values in HSE06-D3(BJ), rev-vdW-DF2 and RPBE are such single points on r²SCAN+rVV10's structures, and not those methods' own minima or saddles. RPBE has no dispersion term, so can put a state that dispersion binds, as it does a large adsorbed molecule, far too high.", "search": "Paths were searched with the potential PET-MAD (PET-MAD-S 1.6, learned from r²SCAN without spin), with D3(BJ) added. From 13 choices of reacting atoms it relaxed 292 poses with the bonds half made, tried to climb from 47 of them to saddles, and drove the bonds from 30 other starts, and found 16 paths, repeats included. The choices were of these sorts: the group's H moves to a surface Ge atom that is two bonds from its site, and its Si atom bonds to a surface Ge atom that is bonded to its site; the group's H moves to a surface Ge atom that is two bonds from its site, and its Si atom bonds to a surface Ge atom that is two bonds from its site; the group's H moves to a surface Ge atom that is two bonds from its site, and its Si atom bonds to a surface Ge atom that is three or more bonds from its site; the group's H moves to a surface Ge atom that is three or more bonds from its site, and its Si atom bonds to a surface Ge atom that is bonded to its site; the group's H moves to a surface Ge atom that is three or more bonds from its site, and its Si atom bonds to a surface Ge atom that is two bonds from its site; the group's H moves to a surface Ge atom that is three or more bonds from its site, and its Si atom bonds to a surface Ge atom that is three or more bonds from its site. 4 of the lowest paths were then tried in DFT. A path, or another reaction altogether, may exist.", "zero_point_terms": "They are harmonic, from the vibrations of 16 atoms at and around the reacting bonds, with all the others held. Each is for r²SCAN+rVV10's own states, and needn't suit a method whose value is between others.", "warnings": "The optimiser's points go through the program's interface for dynamics, which can warn of a trajectory's energy whenever the search jumps to an unrelated structure. A real change of electronic state at a given structure shows against its single point, and is then listed as a doubt."}, "known_errors": ["This sort of step missed our check against measurements. Against a barrier that we estimated from the measured lifetime of SiH₃ on Si(001) and an assumed prefactor, with zero-point terms added and the lowest of our mechanisms, r²SCAN+rVV10 was 0.34 eV too low (36% of its size). On the same structures the error was 0.34 eV (37%) in HSE06-D3(BJ), 0.53 eV (56%) in rev-vdW-DF2, 0.40 eV (43%) in RPBE.", "In 94 random steps of this kind, a second search with two to four times the tries found a path more than 0.1 eV lower, or one with no barrier, in 6, where barriers averaged 1.0 eV. Six slower ones hadn't ended, and neither search can find a mechanism that wasn't among its routes.", "On our structures, mostly of non-metals, VASP's single points repeated 133 of r²SCAN+rVV10's barriers to 0.008 eV on average (1% of their mean size), and 159 reaction energies to 0.012 eV (1%). A finer k-mesh moved such values by under 0.01 eV on average (under 1%), and by 0.17 eV at most.", "Energies are electronic ones, extrapolated to no smearing, with no zero-point, thermal or entropy terms and no spin–orbit coupling. They hold for this slab and coverage, and the slab's size wasn't varied for this case."], "doubts": ["Some of these results are doubtful; see the notes after them."], "reacting_bonds": {"where_the_product's_search_began": "the group's H moves to a surface Ge atom that is two bonds from its site, and its Si atom bonds to a surface Ge atom that is two bonds from its site", "bonds_to_form": ["H152–Ge7", "Si146–Ge15"], "bonds_to_break": ["Si146–H152"]}, "outcome": "No path for this step was found, so the barrier is unknown. One search ended thus: “The search hadn't ended after 540 DFT calculations.” The surface after the step is the product that the potential put first, relaxed by DFT. The lowest product found is another.", "values": [{"quantity": "barrier", "definition": "No path was found.", "eV": null}, {"quantity": "reaction energy", "definition": "The energy of the surface after the step less that of the surface before the step. It's negative where the step releases energy.", "eV": {"r²SCAN+rVV10": 0.09, "HSE06-D3(BJ)": 0.25, "rev-vdW-DF2": 0.44, "RPBE": 0.26}, "agreement": "The slab's 3 methods with dispersion agree on the sign, and span 0.35 eV. RPBE, without dispersion, has the same sign as r²SCAN+rVV10.", "zero_point_term_to_add_eV": {"r²SCAN+rVV10": 0.0}}, {"quantity": "reaction energy to the lowest product found", "definition": "The same equation's energy, to the lowest product of a separate search over sites and conformers, which was built by rule and relaxed by DFT. No path to that product was calculated. This case's series take this value. Its route or site, before it relaxed: the group's Si atom bridges to a Ge atom of the next dimer along the row, and what it loses takes that dimer's other atom. In it Ge15 is bonded to Si27, Si31, Si146 and Ge16; Ge16 is bonded to H151, Si28, Si32 and Ge15; Si146 is bonded to H152, Si147, Ge11 and Ge15; H151 is bonded to Ge16.", "eV": {"r²SCAN+rVV10": -0.21, "HSE06-D3(BJ)": -0.14, "rev-vdW-DF2": -0.05, "RPBE": -0.1}, "agreement": "The slab's 3 methods with dispersion agree on the sign, and span 0.16 eV, or 76% of r²SCAN+rVV10's value. RPBE, without dispersion, has the same sign as r²SCAN+rVV10."}], "notes": ["The search met a form of the surface 0.05 eV below the one that it began from, and energies count from the lower. A state that doesn't share that form may be too high by about as much.", "HSE06-D3(BJ)'s values are less sure, since the program warned of the surface before the step (dispersion reference change)."], "states": {"about": "All of these are r²SCAN+rVV10's, unless a key names another method. An atom's number is its place in the cell, and a bonded neighbour is any atom within about 1.3 times the sum of the covalent radii, which at a saddle can be a mere contact. Energies count from the surface before the step, with any arriving gas far away. Stiff vibrations are the harmonic ones above 1300 cm⁻¹, of the atoms around the reacting bonds alone. Bader's charges are left out where their basins were doubtful, and on a slab with covalent bonds between like atoms, where their signs can mislead. Löwdin's are on another scale, and are too positive by the electrons that their orbitals miss, as their mean shows. Atoms' moments are Hirshfeld's. A slab's gap and edges are those of the whole thin slab at its k-points, surface states and underside included, so they aren't the material's own. Those points omit Γ, so they can overstate even the slab's gap, and serve only to compare states. The dipole is the whole cell's, and is positive where its positive end is on top.", "in_order": [{"state": "the surface before the step", "is": "a minimum", "energy_eV": 0.0, "lengths_Å": {"H152–Ge7": 5.8, "Si146–Ge15": 4.24, "Si146–H152": 1.49}, "stiff_vibrations_per_cm": [1905, 2187, 2202, 2206, 2220], "bonded_neighbours_Å": {"Ge7": "Si19 2.45, Si23 2.46, Ge8 2.50", "Ge15": "Si31 2.45, Si27 2.46, Ge16 2.50", "Si146": "H152 1.49, H151 1.49, Si147 2.35, Ge11 2.38", "H152": "Si146 1.49"}, "loewdin_charges_e": {"Ge7": -0.17, "Ge15": -0.16, "Si146": 0.28, "H152": -0.05, "mean of all atoms": 0.04}, "gap_eV": {"r²SCAN+rVV10": 0.99, "HSE06-D3(BJ)": 1.39}, "band_edges_from_the_vacuum_eV": {"r²SCAN+rVV10": {"highest_filled": -5.2, "lowest_empty": -4.21}, "HSE06-D3(BJ)": {"highest_filled": -5.36, "lowest_empty": -3.97}}, "dipole_e_Å": 0.14}, {"state": "the surface after the step", "is": "a minimum", "energy_eV": 0.09, "lengths_Å": {"H152–Ge7": 1.54, "Si146–Ge15": 2.46, "Si146–H152": 5.81}, "stiff_vibrations_per_cm": [2063, 2140, 2200, 2214, 2219], "bonded_neighbours_Å": {"Ge7": "H152 1.54, Si23 2.39, Si19 2.40, Ge8 2.51", "Ge15": "Si27 2.39, Si31 2.44, Si146 2.46, Ge16 2.51", "Si146": "H151 1.50, Si147 2.34, Ge11 2.45, Ge15 2.46", "H152": "Ge7 1.54"}, "loewdin_charges_e": {"Ge7": 0.06, "Ge15": -0.08, "Si146": 0.24, "H152": -0.01, "mean of all atoms": 0.04}, "moments_muB": {"cell": 0.0, "Ge8": 0.53, "Ge16": -0.52}, "gap_eV": {"r²SCAN+rVV10": 0.82, "HSE06-D3(BJ)": 1.15}, "band_edges_from_the_vacuum_eV": {"r²SCAN+rVV10": {"highest_filled": -5.13, "lowest_empty": -4.32}, "HSE06-D3(BJ)": {"highest_filled": -5.25, "lowest_empty": -4.09}}, "dipole_e_Å": 0.09}]}, "structures": {"about": "Positions in Å of the reacting groups and the atoms that hold them, with the vacuum along +z. The slab is periodic in its plane, so two bonded atoms may be printed a cell apart. The minima and saddles are r²SCAN+rVV10's.", "the surface before the step": "Ge7 8.15 3.86 15.40; Ge8 10.53 3.80 14.63; Ge11 8.23 7.69 14.98; Ge15 8.16 11.52 15.39; Ge16 10.53 11.58 14.63; Si19 7.75 2.06 13.80; Si23 7.78 5.67 13.78; Si27 7.78 9.71 13.78; Si31 7.75 13.32 13.79; Si146 7.35 7.77 17.20; Si147 5.07 7.23 17.33; H151 8.02 6.77 18.07; H152 7.56 9.12 17.79", "the surface after the step": "Ge7 8.27 3.82 15.05; Ge8 10.78 3.86 15.04; Ge11 8.34 7.88 15.04; Ge15 8.26 11.37 15.02; Ge16 10.77 11.47 14.99; Si19 7.76 1.83 13.83; Si23 7.73 5.83 13.87; Si27 7.85 9.61 13.47; Si31 7.74 -1.89 13.92; Si146 7.57 9.61 16.60; Si147 8.41 9.64 18.78; H151 6.07 9.59 16.59; H152 7.78 3.81 16.50"}, "notes_on_the_results": {"doubts": ["A further relaxation, which began with an unpaired electron on each lone dangling bond, lowered the surface after the step by 0.18 eV in r²SCAN+rVV10, and the values use that form. The way to it wasn't calculated, and any other state with two such bonds may be too high by about as much."]}, "run_times": ["relaxations with the learned potential PET-MAD and D3(BJ) (152 atoms): 59 s on 8 vCPUs (AMD EPYC).", "r²SCAN+rVV10 relaxation in our DFT code, with the learned potential PET-MAD choosing the steps, 16 runs (152 to 154 atoms): 96 to 452 s each on 16 vCPUs (AMD EPYC, Intel Xeon).", "r²SCAN+rVV10 single point in our DFT code, with a search for lower electronic states, 15 runs (152 atoms): 117 to 496 s each on 16 vCPUs (AMD EPYC, Intel Xeon).", "search for the step's paths with the learned potential PET-MAD and D3(BJ), 2 runs (152 atoms): 4,779 to 12,858 s each on 16 vCPUs (AMD EPYC).", "r²SCAN+rVV10 search for saddles and their ends in our DFT code, with the learned potential PET-MAD choosing the steps, 2 runs (152 atoms): 12,535 to 27,159 s each on 16 vCPUs (AMD EPYC, Intel Xeon).", "search for the lowest product with the learned potential PET-MAD and D3(BJ) (152 atoms): 865 s on 16 vCPUs (AMD EPYC).", "rev-vdW-DF2 single point in our DFT code, with a search for lower electronic states, 3 runs (152 atoms): 118 to 227 s each on 16 vCPUs (AMD EPYC, Intel Xeon, Intel Xeon Platinum 8488C).", "RPBE single point in our DFT code, with a search for lower electronic states, 3 runs (152 atoms): 78 to 211 s each on 16 vCPUs (AMD EPYC, Intel Xeon 6975P-C).", "HSE06-D3(BJ) single point in our DFT code, with a search for lower electronic states (152 atoms): 26 s on one H100.", "HSE06-D3(BJ) single point in our DFT code, with a search for lower electronic states, 2 runs (152 atoms): 775 to 813 s each on 16 vCPUs (AMD EPYC).", "r²SCAN+rVV10 force constants by finite differences in our DFT code, 2 runs (152 atoms): 1,964 to 4,069 s each on 16 vCPUs (AMD EPYC, Intel Xeon)."]}